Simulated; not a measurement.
{"what": "One Xe atom of 4 eV hits bare Pt(111), at 45° from the normal, as an ion from a plasma would", "aimed_at": "point 22 of an evenly scattered sequence, travelling at 34° from the x axis", "series": "Other records change one of the energy, the projectile, the angle, the aim and the surface.", "method": "Born–Oppenheimer dynamics on r²SCAN forces from plane-wave PAW DFT in VASP, at a cutoff of 400 eV, with the PAW files Pt and Xe_GW, the Γ point, Gaussian smearing of 0.2 eV and no dipole correction. Our script moved the atoms by velocity Verlet, with a varying time step. The slab was relaxed in r²SCAN, to forces of 0.02 eV/Å, and starts at rest, with no thermal or zero-point motion. The Xe arrives as a neutral atom with 4 eV far from the surface, and stands for an ion that has been neutralised on its way in. The atoms at the slab's back are on weak springs, with friction and a mass of at least 16 daltons, so that they take up the shock as a deep solid would. Atoms over 5.5 Å to the side of the first contact have a weaker friction, which takes up what would have spread sideways, unless the projectile has touched them or they're off their sites. Spin-polarised states are tried as atoms come loose, but only for H and for those with two or more unpaired electrons when free, and not always for fast ones, which can be taken out from 1 Å beyond a bond's length. If a trial's state is lower, and the atom or group that gains the moment is loose, that gets the difference back as motion, having been pulled back by too high a state. Otherwise the difference is lost. Whatever comes clear of the slab is taken out of the cell, and its energy is corrected for the rest of its way by calculating it and the slab apart. The run ends 60 fs after the last atom had 1 eV or was on its way out, or at a limit of time or steps. It goes on for up to 510 fs after the hardest collision while a halogen, or a projectile heavier than He, is driven in and most of the energy is potential, since it may then rebound. If a bond has changed, an atom other than H is over 2 Å from its place, or the slab has gained or lost an atom, it's then relaxed with its back held, which is a sudden quench.", "surface": "The slab was cut from the bulk crystal, with 5 atomic layers. The lowest 2 are held at the bulk's places. For this impact it was repeated sideways, to 2.33 times the area. The cell is Pt₁₄₀, over 187 Å², and 9.0 Å thick. Here only 28 atoms count as its back, and the rest are free.", "known_errors": "This is one trajectory, and no yield or mean. The first collision changes smoothly with the aim and the energy, but what leaves and what damage stays can change wholly with a shift of a few tenths of an Å, as a real surface's vibrations would bring. The surface is undamaged, where one under a plasma is soon disordered. The electrons stay in their ground state, so an ion's neutralisation energy and any heating of the electrons are left out. The usual cells' sizes and frictions were tested with the learned potential NEP89 and a ZBL repulsion, on 780 impacts of Ar at 25 to 75 eV on 13 surfaces, against cells of about 800 to 1,500 atoms, which for the amorphous ones were wider but no deeper. The projectile's fate was the same in 97%, and the energy that it kept differed by a mean 0.4% of the impact's. Where either cell lost an atom off its top, both lost as many in about 70%. The counts of broken bonds differed by 28% of their mean. In r²SCAN this method passed our check against measured scattering and trapping of noble gases on Pt and W, which doesn't test damage or sputtering. For Xe of 4 to 14 eV on Pt(111), the 89 of 96 trajectories that left at the measured angles lost a mean 47% of their energy, against 53% measured at 800 K (Rettner, Barker and Bethune, Phys. Rev. Lett. 67, 2183 (1991), read off a later replot). Their mean error was 11% of the loss, and 34% of its larger changes, of which 94% had the right sign. That met the mark that we had set beforehand. Of He atoms of 8, 15 and 25 eV on W(100), in a narrower cell of 64 atoms with the c(2×2) reconstruction, 0 of 32, 4 of 32, 9 of 32 weren't reflected, which a thin slab and a short run overstate, against 1%, 6%, 20% measured (van Gorkum and Kornelsen, Radiat. Eff. 52, 25 (1980)). That met the mark that we had set beforehand.", "depths": "Depths count down from the host's top, which is the highest atom of its own elements in the slab at rest, outside any loose molecule, and are negative above that. Bonds are judged by distance.", "first_atoms_near_the_line_of_flight_in_r²SCAN": [{"atom": "Pt", "depth_Å": 0.0, "off_the_line_by_Å": 1.72, "bonded_to": "9 Pt", "its_shortest_bond_Å": 2.77, "Bader_charge_e": -0.05}, {"atom": "Pt", "depth_Å": 0.0, "off_the_line_by_Å": 1.99, "bonded_to": "9 Pt", "its_shortest_bond_Å": 2.77, "Bader_charge_e": -0.05}, {"atom": "Pt", "depth_Å": 0.0, "off_the_line_by_Å": 0.58, "bonded_to": "9 Pt", "its_shortest_bond_Å": 2.77, "Bader_charge_e": -0.05}, {"atom": "Pt", "depth_Å": 2.33, "off_the_line_by_Å": 0.57, "bonded_to": "12 Pt", "its_shortest_bond_Å": 2.77, "Bader_charge_e": 0.04}], "outcome_in_r²SCAN": "The Xe is reflected, and keeps 2.70 eV (67.5% of its energy). Nothing else leaves within 491 fs. No bond is left broken or new.", "the_trajectory_in_r²SCAN": {"fs": 491, "steps": 87, "the_projectile's_greatest_depth_Å": -2.1, "its_closest_approaches_Å": {"Pt": 2.32}, "what_came_clear": [{"what": "Xe", "through": "the top", "clear_after_fs": 431, "kinetic_energy_far_away_eV": 2.7, "degrees_from_the_normal": 61, "turned_by_degrees": 74, "cost_of_the_rest_of_its_way_when_taken_out_eV": 0.04}], "greatest_kinetic_energy_of_one_of_the_slab's_atoms_eV": {"Pt": {"in_the_trajectory": 0.53, "from_a_head-on_collision_of_two_free_atoms": 3.85}}, "where_the_energy_is_at_the_end_eV": {"the_motion_of_all_that_left": 2.7, "the_motion_of_all_that_stayed": 0.41, "potential_energy": 0.55, "taken_up_by_friction": 0.33, "lost_by_the_total's_error": 0.0}, "some_steps": {"columns": ["fs", "the projectile's depth, Å", "its kinetic energy, eV", "its nearest atom, Å", "the slab's kinetic energy, eV", "the potential energy, eV"], "rows": [[1.3, -4.32, 4.06, "Pt 4.45", 0.0, -0.06], [27.2, -3.86, 4.09, "Pt 4.12", 0.0, -0.1], [53.7, -3.4, 4.11, "Pt 3.65", 0.0, -0.11], [80.2, -2.93, 4.03, "Pt 3.09", 0.0, -0.03], [107.3, -2.49, 3.62, "Pt 2.58", 0.01, 0.36], [136.7, -2.15, 2.33, "Pt 2.32", 0.27, 1.41], [172.7, -2.15, 2.32, "Pt 2.72", 0.63, 1.05], [244.7, -2.72, 2.79, "Pt 3.03", 0.43, 0.76], [304.7, -3.35, 2.83, "Pt 3.63", 0.55, 0.57], [364.7, -3.98, 2.78, "Pt 4.27", 0.67, 0.43], [424.7, -4.59, 2.74, "Pt 4.70", 0.51, 0.53], [466.7, null, null, null, 0.41, 0.59]]}}, "the_hardest_collision": {"about": "The step with the greatest force on the projectile, before anything had left. Its potential energy counts from the slab at rest and the projectile far away, and is a single point in each method on r²SCAN's structures. ", "fs": 136.7, "depth_Å": -2.15, "nearest_atom": "Pt", "distance_Å": 2.32, "r²SCAN_force_eV_per_Å": 6.1, "the_projectile's_kinetic_energy_eV": 2.33, "potential_energy_eV": {"r²SCAN": 1.41, "r²SCAN+rVV10": 1.1, "PBEsol": 1.0, "RPBE": 2.11}, "the_methods'_spread": "1.11 eV, which is 28% of the impact's energy"}, "starting_structure": {"about": "36 atoms at and beneath the first contact, relaxed in r²SCAN. All places are in Cartesian Å, with x and y from the aim, and z from the host's top. The line of flight crosses x = y = 0 at z = 2.00.", "cell": [[14.422, 2.776, 0.0], [-9.615, 11.102, 0.0], [0.0, 0.0, 23.0]], "atoms": ["Pt -0.57 0.39 0.00", "Pt -0.57 -2.39 0.00", "Pt -2.97 -1.00 0.00", "Pt -2.97 1.78 0.00", "Pt 1.83 -3.78 0.00", "Pt 4.24 0.39 0.00", "Pt 1.83 4.55 0.00", "Pt 1.83 -1.00 0.00", "Pt 1.83 1.78 0.00", "Pt -0.57 3.16 0.00", "Pt -2.97 -3.78 0.00", "Pt -0.57 -5.16 0.00", "Pt -5.38 0.39 0.00", "Pt -5.38 -2.39 0.00", "Pt 4.24 -2.39 0.00", "Pt -2.97 4.55 0.00", "Pt -1.37 -1.00 -2.33", "Pt 1.03 0.39 -2.33", "Pt -1.37 1.78 -2.33", "Pt 1.04 -2.38 -2.33", "Pt -3.77 0.39 -2.33", "Pt -1.37 -3.77 -2.33", "Pt -3.77 -2.39 -2.33", "Pt 1.04 3.17 -2.33", "Pt 3.44 -1.00 -2.33", "Pt -3.77 3.17 -2.33", "Pt 3.44 1.78 -2.33", "Pt 1.03 -5.16 -2.33", "Pt -1.37 4.55 -2.33", "Pt -6.18 -1.00 -2.33", "Pt 3.44 -3.77 -2.33", "Pt 0.23 -0.99 -4.62", "Pt -2.17 0.39 -4.62", "Pt -2.17 -2.38 -4.62", "Pt 0.23 1.78 -4.62", "Pt 0.23 -3.77 -4.62"]}, "run_times": ["r²SCAN relaxation in VASP (140 atoms): 4,048 s on 32 vCPUs (AMD EPYC).", "single points of a free atom or molecule in VASP, in several spin states (r²SCAN) (1 atoms): 139 s on 16 vCPUs (AMD EPYC).", "a leg of a r²SCAN trajectory in VASP (141 atoms): 11,447 s on 32 vCPUs (Intel Xeon).", "single points in VASP (r²SCAN, r²SCAN+rVV10, PBEsol, RPBE), 2 runs (140 to 141 atoms): 1,121 to 1,139 s each on 32 vCPUs (Intel Xeon).", "single points of a free atom or molecule in VASP, in several spin states (r²SCAN, r²SCAN+rVV10, PBEsol, RPBE) (1 atoms): 111 s on 16 vCPUs (AMD EPYC).", "r²SCAN single point in VASP, with Bader's charges by critic2 (140 atoms): 1,088 s on 32 vCPUs (Intel Xeon)."]}